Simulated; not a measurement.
{"formula": "Ba2CoRuO6", "space_group": "C2/m", "property": "magnetic ground state among collinear orders", "method": {"name": "r²SCAN+U (U = 2.3 eV on Co)", "program": "dft", "known_error": "On oxides and halides with a U in our tests, it told rightly whether a magnet has a net moment or is an antiferromagnet in 158 of 184, missed measured ordered moments by 0.3 μB on average, and gave an order to 10 of 11 that really have none. Its competing phases and elements may have used one too. Put on one zero, their energies agreed within 0.13 meV per atom in nine of ten, but about one magnetic run in fifty ended in another state."}, "notes": ["The moments are spins alone, and a site's is that within a sphere whose radius is about 0.4 of its atom's shortest bond. That holds only a third to three quarters of a 4d or 5d ion's spin.", "A label such as Co1 counts that element's sites, in the structure's order.", "With a U, an order of the d orbitals can distort a crystal far more than it really does."], "caution": "Some of these results are doubtful; see the notes after them.", "values": {"magnetic_order": "antiferromagnetic", "kind_of_order_is_decided_in_this_method": false, "net_moment_μB_per_formula_unit": 0.0, "site_moments_μB": {"Co1": [2.87, -2.87], "Co2": [0.11, -0.11], "Ru": [1.41, -1.41], "O4": [0.08, -0.08], "O2": [0.05, -0.05], "O3": [0.26, -0.26], "O1": [0.1, -0.1]}, "list_of_orders": [{"order": "the ground state's order (spins opposed in 1/3 of the Co–Ru pairs at 3.96 Å and 2/3 of the Co–Co pairs at 5.74 Å)", "energy_meV_per_magnetic_atom": -7.4}, {"order": "parallel spins", "energy_meV_per_magnetic_atom": 0}, {"order": "spins opposed in 2/3 of the Co–Ru pairs at 3.96 Å and 2/3 of the Co–Co pairs at 5.74 Å", "energy_meV_per_magnetic_atom": 11.0}, {"order": "spins opposed in all of the Co–Ru pairs at 3.96 Å and none of the Co–Co pairs at 5.74 Å", "energy_meV_per_magnetic_atom": 28}]}, "structure": {"cell": {"a": 9.806, "b": 5.789, "c": 10.046, "beta": 110.58}, "sites": [["Ba", "4i", 0.1262, 0, 0.3892], ["Ba", "4i", 0.2915, 0, 0.8604], ["Co", "2a", 0, 0, 0], ["Co", "2d", 0, 0.5, 0.5], ["Ru", "4i", 0.4041, 0, 0.2301], ["O", "4i", 0.1944, 0, 0.1229], ["O", "4i", 0.3969, 0, 0.6305], ["O", "8j", 0.0536, 0.2588, 0.88], ["O", "8j", 0.1218, 0.2772, 0.6292]], "relaxed_in": "r²SCAN+U (U = 2.3 eV on Co)", "starting_structure": "a guess, made by putting other elements into another crystal's structure, and relaxing or resizing it with learned potentials"}, "ground_state": {"method": "r²SCAN+U", "program": "dft", "energy_above_hull_meV_per_atom": 0}, "notes_on_the_results": {"notes": ["By their coarse meshes of k-points, the list's energies can be several meV off.", "The crystal's relaxation began in space group R-3m with 20 atoms in the primitive cell, and didn't keep that symmetry.", "The magnetic order is undecided, since the states that were compared may fill their orbitals differently. The values are for the one that ends lowest. Spins are opposed in all of the Co1–Ru pairs at 3.82 Å and in none at 4.02 Å. The spins form alternating (012) layers, 1.8 Å apart. The pairs that O bridges at over 140° are Co–O–Ru at 3.82 Å (173°), all opposed; and Co–O–Ru at 4.02 Å (178°), all parallel.", "This is the lowest state found from 22 collinear starts. The list's distances and energies, per magnetic atom, are from rougher runs with fewer k-points, on the structure relaxed from parallel spins. With the two compared states relaxed and with the full k-points, this state lies 52 meV per magnetic atom below parallel spins. The list leaves out further states, from +27 up. The atoms that count as magnetic here are half of the Co and all of the Ru.", "This order ends lower than in the list, after a relaxation that strains the crystal by up to 2.3% and shifts atoms by up to 0.18 Å.", "The starting structure's symmetry leaves electrons in a partly filled degenerate level, which this order's lower symmetry splits. Parallel spins weren't found with it split alike, so the difference between the two isn't a coupling of spins alone.", "The electrons with a U may settle in several states, and this is the lowest that a search found in this cell. The orbitals with a U have less symmetry than the starting structure, and the atoms were free to follow. A run that starts from free atoms' orbitals, with high parallel spins, ends instead in a metal. That lies 53 meV per atom above the lowest state that a search of the orbitals finds, with both on a starting guess that a learned potential had relaxed and DFT hadn't.", "The crystal has moments on Ru, which has no U, and in our tests on such compounds the gap in r²SCAN+U was typically a third of HSE06's.", "The ground state leaves out spin–orbit coupling, which is strong on Ru, and can change or remove the moments, and with them the order and any gap."]}}